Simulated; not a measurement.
{"step": "Hf(CH3)2Cp2* + H* → Hf(CH3)Cp2* + CH4*", "abbreviations": {"Cp": "cyclopentadienyl, C5H5"}, "face": "HfN(100)", "about": "Part of a network of reactions for the thermal atomic layer deposition of HfN on itself. The slab was cut from the crystal at rev-vdW-DF2's lattice (a = 4.529 Å), and is 6.9 Å thick, with its lowest 50% of atoms held and Hf and N outermost. In rev-vdW-DF2 it had the lowest surface energy of 6 endings with the film's own formula, of 6 low-index faces that aren't polar, each in its smallest cell. In rev-vdW-DF2's tests of this slab with Cl, CO and an adatom, a finer k-mesh than the energies' moved an energy of adsorption by up to 0.02 eV (1.1%), a wider cell (where the site was the same) by 0.01 eV (0.6%), and more held layers by 0.07 eV (3.0%), where the percentages are of those energies' mean size. Its low work function can bring the program's warning of density in the vacuum, but 7.5 Å more vacuum moved the energies of NH₃, NH₂ and Br by at most 0.001 eV (0.1% of their binding). Vibrations are taken on a rigid slab, so by the reduced mass the stretch of a bond to one of its N, other than H's, can be a quarter or more too low.", "method": "Plane-wave PAW DFT in our DFT code. rev-vdW-DF2 made the structures and vibrations, from starts that learned potentials proposed, and r²SCAN+rVV10, optB88-vdW and RPBE are single points on those structures. optB88-vdW is close kin to rev-vdW-DF2, so their agreement shows little, and RPBE has no dispersion, so it binds large fragments too weakly. A star marks what is adsorbed. Each fragment is alone in its cell on a clean face, where a film that grows is crowded and rough. Energies are electronic, with no zero-point energy unless they say so. The slab is Hf60N60, with its lowest 60 atoms held, in a cell of 1.54 nm² by 27.5 Å, with a dipole correction. Its k-mesh is 2×2 shifted for structures and 3×3 shifted for energies, which are extrapolated from a Gaussian smearing of 0.2 eV. Each energy had a search for lower electronic states. rev-vdW-DF2's also tested for a magnet, and the other methods have spin only where it found one. Wavenumbers are with the slab held still, so by the reduced mass the stretch of a bond to one of its atoms is too low, by up to about half where that atom is much the lighter. Reactants and products are each at their lowest found, and apart, from runs that aren't among those timed here. For a metal complex that any cycle doses, a whole silane, H2, O2, O3 and N2O, that is only among the forms in which it lands from the gas. Atoms count as bonded within 1.22 times the sum of their covalent radii plus 0.1 Å, and hollows of different stacking aren't told apart.", "search": "The learned potential PET-MAD began 18 scans and 40 guesses with the bonds half made, and refined the lowest, which it also tried at 24 other places. Another learned potential climbed from 32 copies of the lowest tops. DFT tried 4 of the lowest paths, and a lower one may exist. Moves between sites and conformers are taken to be faster than the step. One calculator jumped between all these structures, which is the likely cause of any warning on its trajectory's energy.", "known_errors": ["Against 15 barriers of small molecules on Ru, Rh, Ir and NiAl, derived from measurements (three are those of functionals that match molecular beams, one of them RPBE), the mean absolute error was 0.41 eV (46% of the mean size) in rev-vdW-DF2, 0.50 (55%) in r²SCAN+rVV10, 0.35 (39%) in optB88-vdW and 0.16 (18%) in RPBE. On average rev-vdW-DF2 put the 7 from the gas 0.56 eV (77%) too low, the 5 splittings on the surface 0.29 eV (31%) too low and the 3 recombinations 0.28 eV (22%) too high. In rev-vdW-DF2, 29 differences between them of over 0.2 eV (0.87 on average) were 58% off, and 86% had the right sign. So rev-vdW-DF2 missed our pass mark (0.2 eV and 25%, with differences under 50% off and 85% right in sign). RPBE met it. Trends between faces are barely tested. No measured case had a halogen, a precursor or a large ligand, or was on Mo or a silicide.", "In all 26 whole reactions that were checked against tabulated enthalpies (of metal halides, carbonyls and RuO₄), all four methods put the way from the gaseous precursor to the film too far uphill, by a mean 1.6 to 1.9 eV a molecule (47% to 57% of the mean size). Their spread doesn't show this error, and how it's shared among the steps is unknown.", "A random 162 steps were searched again on PET-MAD alone, about three times as hard and from another seed. In rev-vdW-DF2 its top was over 0.1 eV lower (about 14% of a typical barrier) in 24, and that much higher in 11. Only 10 of the lower ones were converged saddles that lead to the products, and those were at most 0.5 eV lower.", "As a test of the program alone, VASP made r²SCAN+rVV10 single points on the same structures for 1099 steps of smaller fragments without spin. Its barriers differed from our DFT code's by a mean 0.004 eV (0.6% of their mean size), and by at most 0.03."], "outcome": "The top is a saddle that was converged on DFT's forces, with a negative curvature along its mode. DFT relaxations from its two sides gave the structures before and after it. Those could stop at 0.05 eV/Å, so either may be a shelf and no true minimum.", "top_above_the_reactants_eV": {"rev-vdW-DF2": 1.83, "r²SCAN+rVV10": 1.92, "optB88-vdW": 1.84, "RPBE": 2.12, "range": "0.29 eV, 15% of their mean size (0.09 eV without RPBE)"}, "reaction_energy_eV": {"r²SCAN+rVV10": -0.59, "optB88-vdW": -0.47, "RPBE": 0.4, "signs": "differ, but only by RPBE's"}, "rates": {"about": "By transition-state theory, at kT/h over the highest in free energy of the top and the two sides, with no tunnelling, diffusion or count of equivalent paths. Where two fragments meet, a constant is per site, and is to be multiplied by both coverages. The adsorbate's atoms vibrate harmonically on a rigid slab, with imaginary modes and those under 50 cm⁻¹ raised to that, which understates the entropy of what is loosely bound.", "°C": [200, 300, 400], "forward": {"rev-vdW-DF2_zero_point_change_to_the_top_eV": -0.12, "rev-vdW-DF2_prefactor_over_the_top_at_300_°C_per_s": "7.5e+11", "log10_rate_constant_per_s": {"rev-vdW-DF2": [-6.3, -3.1, -0.9], "r²SCAN+rVV10": [-7.3, -3.9, -1.6], "optB88-vdW": [-6.4, -3.2, -0.9], "RPBE": [-9.4, -5.7, -3.0], "range": [3.1, 2.6, 2.1], "range_without_RPBE": [1.0, 0.8, 0.7]}}, "backward": {"rev-vdW-DF2_zero_point_change_to_the_top_eV": -0.25, "rev-vdW-DF2_prefactor_over_the_top_at_300_°C_per_s": "6.1e+11", "log10_rate_constant_per_s": {"rev-vdW-DF2": [-11.6, -7.5, -4.6], "r²SCAN+rVV10": [-12.2, -8.1, -5.1], "optB88-vdW": [-10.1, -6.3, -3.6], "RPBE": [-3.9, -1.1, 0.8], "range": [8.3, 7.0, 5.9], "range_without_RPBE": [2.1, 1.8, 1.5]}}}, "in_rev-vdW-DF2": {"apart": {"Hf(CH3)2Cp2*": "C to 1 Hf (×2)", "H*": "H to 1 Hf", "Hf(CH3)Cp2*": "Hf to 4 Hf and 1 N; C to 1 Hf (×3); H to 1 Hf (×2)", "CH4*": "no bond to the slab"}, "along_the_path": {"before": {"eV_against_the_top_on_the_structures_mesh": -1.89, "parting_Hf1–C2_Å": 2.28, "forming_C2–H30_Å": 3.56, "bonded": "C to 1 Hf; H to 1 Hf"}, "top": {"eV_against_the_top_on_the_structures_mesh": 0.0, "parting_Hf1–C2_Å": 3.4, "forming_C2–H30_Å": 1.73, "bonded": "C to 1 Hf (×2); H to 1 Hf"}, "after": {"eV_against_the_top_on_the_structures_mesh": -3.03, "parting_Hf1–C2_Å": 5.22, "forming_C2–H30_Å": 1.11, "bonded": "Hf to 4 Hf and 1 N; C to 1 Hf (×4); H to 1 Hf (×3)"}}, "at_the_top": {"bonds_to_the_slab_Å": {"C2–Hf(s)": [2.33], "C6–Hf(s)": [2.81], "H30–Hf(s)": [2.0]}, "own_bonds_Å": {"Hf1–H3": 1.98, "Hf1–C6": 2.3, "Hf1–C10": 2.48, "Hf1–C12": 2.52, "C10–C12": 1.42, "Hf1–C14": 2.52, "C12–C14": 1.42, "Hf1–C16": 2.48, "C14–C16": 1.43, "Hf1–C18": 2.45, "C10–C18": 1.43, "C16–C18": 1.42, "Hf1–C20": 2.48, "Hf1–C22": 2.47, "C20–C22": 1.43, "Hf1–C24": 2.48, "C22–C24": 1.42, "Hf1–C26": 2.52, "C24–C26": 1.43, "Hf1–C28": 2.53, "C20–C28": 1.42, "C26–C28": 1.41}, "bader_charge_e": -0.98, "bader_charges_e": {"Hf1": 1.91, "C2": -0.38, "C6": -0.51, "C10": -0.15, "C12": -0.14, "C14": -0.18, "C16": -0.16, "C18": -0.16, "C20": -0.17, "C22": -0.16, "C24": -0.15, "C26": -0.16, "C28": -0.12}, "work_function_eV": {"clean": 2.87, "with_it": 2.6}, "d_band_centre_of_the_bonded_atoms_when_clean_eV": 1.44, "largest_move_of_a_slab_atom_Å": 0.22, "wavenumbers_cm-1": "1014i 29 35 44 54 59 69 72 104 131 162 220 227 245 249 259 270 278 287 297 305 418 437 489 508 541 586 592 596 600 603 731 756 764 771 778 783 788 820 825 830 833 834 852 860 878 888 904 992 1000 1003 1007 1013 1045 1053 1055 1056 1112 1118 1132 1240 1247 1248 1283 1347 1357 1361 1362 1382 1408 1411 1413 1418 1420 1426 2818 2942 2961 2977 3039 3087 3102 3116 3128 3131 3137 3141 3147 3150 3156", "structure_Å": "Hf1 0.00 0.00 3.97; C2 0.41 2.89 2.24; H3 0.43 1.44 2.69; H4 -0.59 3.04 2.65; H5 1.18 3.18 2.98; C6 -1.12 -1.52 2.66; H7 -1.81 -0.87 2.07; H8 -0.39 -2.06 2.03; H9 -1.74 -2.26 3.18; C10 2.25 0.29 4.97; H11 2.45 1.20 5.53; C12 2.49 0.09 3.59; H13 2.90 0.82 2.89; C14 2.08 -1.22 3.25; H15 2.22 -1.73 2.29; C16 1.58 -1.85 4.43; H17 1.21 -2.87 4.51; C18 1.69 -0.91 5.50; H19 1.42 -1.09 6.53; C20 -1.60 -0.18 5.85; H21 -1.64 -1.10 6.43; C22 -0.77 0.95 6.11; H23 -0.06 1.04 6.93; C24 -1.04 1.94 5.13; H25 -0.57 2.91 5.05; C26 -2.05 1.42 4.27; H27 -2.48 1.94 3.41; C28 -2.41 0.13 4.73; H29 -3.15 -0.52 4.27; H30 0.28 4.58 1.91; Hf(s) 0.75 2.07 0.08; Hf(s) -1.57 -1.84 -0.09; Hf(s) 0.00 5.14 0.01"}}, "notes": ["Hf(CH3)2Cp2* is taken as it lands from the gas, with no full bond from its Hf to the slab. A form with one may be much lower, and may be the one in which it lands on another face.", "Whatever has over nine atoms other than H is in a wider cell than the rest. Each energy is taken against its own cell's clean slab.", "Past the top further bonds part, to give HfH(CH3)Cp2* + CH3*, so the path doesn't end at the equation's products, and any backward rate follows only from detailed balance."], "run_times": ["a search for a fragment's poses with the learned potential PET-MAD (149 atoms): 1,590 s on 16 vCPUs (Intel Xeon).", "a search for a step's saddles with the learned potential PET-MAD (150 atoms): 4,122 s on 16 vCPUs (AMD EPYC).", "rev-vdW-DF2 search for a saddle and its ends in our DFT code, with the learned potential PET-MAD choosing the steps, 2 runs (150 atoms): 2,797 to 12,179 s each on 16 vCPUs (AMD EPYC).", "rev-vdW-DF2 relaxation of a slab in our DFT code (120 atoms): 125 s on 16 vCPUs (AMD EPYC).", "a run of our DFT code that needed more memory, 6 runs (120 to 150 atoms): 345 to 3,444 s each on 16 vCPUs (AMD EPYC, Intel Xeon).", "rev-vdW-DF2 single point on a slab in our DFT code, with a search for lower electronic states, 2 runs (120 to 150 atoms): 891 to 1,102 s each on 32 vCPUs (AMD EPYC, Intel Xeon).", "r²SCAN+rVV10 single point on a slab in our DFT code, with a search for lower electronic states, 2 runs (120 to 150 atoms): 994 to 1,124 s each on 16 vCPUs (Intel Xeon).", "optB88-vdW single point on a slab in our DFT code, with a search for lower electronic states, 2 runs (120 to 150 atoms): 288 to 323 s each on 16 vCPUs (AMD EPYC, Intel Xeon).", "RPBE single point on a slab in our DFT code, with a search for lower electronic states, 2 runs (120 to 150 atoms): 191 to 226 s each on 16 vCPUs (Intel Xeon).", "rev-vdW-DF2 single point on a slab in our DFT code, with a search for lower electronic states (120 atoms): 122 s on 16 vCPUs (AMD EPYC).", "searches for saddles and their ends with a learned potential, and not DFT (150 atoms): 42 s on one shared H100.", "rev-vdW-DF2 force constants of an adsorbate by finite differences in our DFT code, 5 runs (150 atoms): 1,803 to 3,243 s each on 32 vCPUs (AMD EPYC, Intel Xeon)."]}